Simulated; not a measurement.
{"formula": "La2YSe3", "space_group": "Fddd", "property": "relaxed structure and formation energy", "method": {"name": "r²SCAN+rVV10", "program": "dft"}, "notes": ["A learned potential took the relaxation's first steps, and DFT finished it. No distortion of lower symmetry was looked for, except any that an order of spins or orbitals brings, so the crystal may be unstable against one.", "The hull is built from a list of measured and predicted phases of these elements, in the same method. Most of those were relaxed by a learned potential and then loosely by DFT, which in a few left the potential's cell as it was.", "In our tests the cohesive energies of 22 transition metals missed by 0.4 eV per atom on average, and a compound carries its elements' errors in proportion.", "The states at the Fermi level are averaged over about 0.1 eV.", "A label such as La1 counts that element's sites, in the structure's order.", "The formation energy is relative to double hcp La, hcp Y (ferromagnetic in r²SCAN+rVV10, unlike the real metal; the moments lower that metal by about 40 meV per Y atom) and trigonal Se."], "caution": "Some of these results are doubtful; see the notes after them.", "structure": {"origin_choice": 2, "cell": {"a": 8.446, "b": 11.936, "c": 25.278}, "sites": [["La", "16g", 0.125, 0.125, 0.0445], ["La", "16g", 0.125, 0.125, 0.3733], ["Y", "16g", 0.125, 0.125, 0.542], ["Se", "16e", 0.3922, 0.125, 0.125], ["Se", "32h", 0.1176, 0.3681, 0.7114]], "relaxed_in": "r²SCAN+rVV10", "before_relaxation": {"source": "a calculated one from the Alexandria database", "space_group": "Fddd", "origin_choice": 2, "cell": {"a": 8.543, "b": 11.991, "c": 25.21}, "sites": [["La", "16g", 0.125, 0.125, 0.0437], ["La", "16g", 0.125, 0.125, 0.3735], ["Y", "16g", 0.125, 0.125, 0.5418], ["Se", "16e", 0.3898, 0.125, 0.125], ["Se", "32h", 0.1181, 0.3688, 0.7108]]}}, "values": {"formation_energy_eV_per_atom": -2.194, "energy_above_hull_meV_per_atom": 6, "cohesive_energy_eV_per_atom": 5.68, "band_gap_eV": 0.0, "states_at_fermi_level_per_eV_per_atom": 0.56, "unenhanced_sommerfeld_coefficient_mJ_per_K2_per_mol_of_atoms": 1.32, "density_g_per_cm3": 6.29, "volume_Å3_per_atom": 26.55, "magnetic_order": "none", "dimensions_of_bonding": 3, "is_polar": false, "nearest_neighbours_Å": {"Y–Se": 2.88, "La–Se": 2.99}, "neighbours": {"La1": "6 Se (2 at 3.02, 2 at 3.04 and 2 at 3.07 Å) [LaSe₆ octahedron, angles 86 to 96°]", "La2": "6 Se (2 at 2.99, 2 at 3.03 and 2 at 3.05 Å) [LaSe₆ octahedron, angles 85 to 94°]", "Y": "6 Se (2 at 2.88, 2 at 2.89 and 2 at 2.90 Å) [YSe₆ octahedron]", "Se1": "2 Y at 2.88 Å and 4 La (2 at 2.99 and 2 at 3.04 Å)", "Se2": "2 Y at 2.89 and 2.90 Å and 4 La at 3.02 to 3.07 Å"}, "lowest_mixture_of_other_formulas": [{"formula": "LaYSe2", "space_group": "R-3m", "share_of_atoms": 0.667, "formation_energy_eV_per_atom": -2.164, "structure_is_by_analogy": true}, {"formula": "LaSe", "space_group": "Fm-3m", "share_of_atoms": 0.333, "formation_energy_eV_per_atom": -2.274, "structure_is_from": "the Materials Project"}], "energy_above_that_mixture_meV_per_atom": 6}, "notes_on_the_results": {"notes": ["Through its 6 Se, La1 shares edges with 8 La and 4 Y, and corners with 2 La (La–Se–La 175°) and 4 Y. Through its 6 Se, La2 shares edges with 7 La and 5 Y, and corners with 4 La (La–Se–La 174 to 175°) and 2 Y. Through its 6 Se, Y shares edges with 9 La and 3 Y, and corners with 6 La.", "Another structure of this formula, one from OQMD in space group P-3m1, lies 4 meV per atom below the crystal, which counts as a tie, and has nearly the same volume.", "No lower state came from starting with parallel or opposed spins."], "on_the_method": {"known_error": "On compounds with a large volume per atom in our tests, it missed measured formation enthalpies by 0.06 eV per atom and volumes by 1.7% on average. Its competing phases and elements may have used any of our builds. Put on one zero, their energies agreed within 0.13 meV per atom in nine of ten, but about one magnetic run in fifty ended in another state."}}, "run_times": {"relaxation_and_ground_state": ["The learned potential PET-MAD, first guess at the structure, which DFT may not use (24 atoms): 16 s on 4 vCPUs (AMD EPYC).", "r²SCAN+rVV10 single point (24 atoms, 15 k-points, spin-polarised): 50 s on 4 vCPUs (Intel Xeon).", "r²SCAN+rVV10 single point, 11 runs: from 12 s (24 atoms, 48 k-points, light settings) to 77 s (48 atoms, 24 k-points, spin-polarised, light settings) on 16 vCPUs (Intel Xeon), summing to 6.6 min.", "r²SCAN+rVV10 relaxation (24 atoms, 75 k-points, 5 steps): 45 s on 16 vCPUs (Intel Xeon).", "r²SCAN+rVV10 single point with band energies (24 atoms, 96 k-points, bands at 88 k-points): 70 s on 16 vCPUs (Intel Xeon).", "Together these used 2.4 vCPU-hours."]}}